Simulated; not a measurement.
{"formula": "Li5AlCl8", "space_group": "Cmmm", "property": "spin–orbit splittings at the band edges", "method": {"name": "r²SCAN with spin–orbit coupling", "program": "dft", "known_error": "In our tests on 11 semiconductors with no atom heavier than tellurium, r²SCAN's split-off energies were typically 5% under the measured ones (in Carrier and Wei, arXiv:cond-mat/0403409), while its gaps are usually too narrow, and its spin splittings have had only one test against measurement (Sakano et al., arXiv:1205.3005)."}, "notes": ["The bands, and so the gap, were made self-consistent with spin–orbit coupling, with no atom moved.", "The crystal has an inversion, which with time reversal keeps every level twofold, so no band's spins are split.", "Coordinates of k are in the reciprocal axes of the conventional cell.", "The remaining notes are on the crystal's structure and ground state.", "The gap of a halide in r²SCAN is typically 25 to 35% too narrow, by our tests."], "values": {"r²SCAN_gap_without_the_coupling_eV": 6.09, "r²SCAN_gap_with_the_coupling_eV": 6.08, "valence_top_at": "zone-boundary point k = (0, 0, 0.5)", "conduction_bottom_at": "Γ", "valence_spin_splitting_meV": 0, "valence_spin_splitting_coefficient_α_eV_Å": 0, "conduction_spin_splitting_meV": 0, "conduction_spin_splitting_coefficient_α_eV_Å": 0}, "structure": {"cell": {"a": 7.234, "b": 10.156, "c": 7.214}, "sites": [["Li", "2a", 0, 0, 0], ["Li", "8m", 0.25, 0.25, 0.2333], ["Al", "2d", 0, 0, 0.5], ["Cl", "4i", 0, 0.2486, 0], ["Cl", "4j", 0, 0.2306, 0.5], ["Cl", "8o", 0.2277, 0, 0.2715]], "relaxed_in": "r²SCAN", "starting_structure": "a calculated one, made by putting other elements into a structure from the Materials Project or the Crystallography Open Database and relaxing it with the learned potential PET-OMat"}, "ground_state": {"method": "r²SCAN", "program": "dft", "energy_above_hull_meV_per_atom": 8, "magnetic_order": "none"}, "notes_on_the_results": {"notes": ["Without the coupling, neither edge is a threefold level that lies clear of the other bands, so no split-off energy is given."]}, "run_times": {"this_property": ["r²SCAN+SOC single point with band energies (14 atoms, 48 k-points, with a search for the band edges over many further k-points): 17 s on 16 vCPUs (Intel Xeon)."]}}